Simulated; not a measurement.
{"material": "ZrO2 with La on 6.25% of the cation sites and Cl on 3.12% of the anion sites, stress-free", "wanted": "its permittivity, stiffness and piezoelectric constants", "series": ["ZrO2 with 2 La on cation sites and 2 X on anion sites, in a cell of 32 formula units, stress-free: the element X changes", "Fluorite oxides with 2 La on cation sites and 2 Cl on anion sites, in a cell of 32 formula units, stress-free: the host changes", "ZrO2 with 2 X on cation sites and 2 Cl on anion sites, in a cell of 32 formula units, stress-free: the element X changes", "ZrO2 with n La on cation sites and n Cl on anion sites, in a cell of 32 formula units, stress-free: the number n changes"], "method": "Plane-wave PAW DFT in our DFT code, at 0 K, in a neutral periodic cell of 32 formula units, Zr30La2O62Cl2, with a smooth cutoff centred at 570 eV (510 in HSE06). Structures were searched with the learned potential PET-MAD, and relaxed on the forces of r²SCAN+rVV10. The cations are in one fixed quasi-random arrangement. Vacancies and guest anions are on the lowest sites that a search of each stress-free phase found. The search for the tetragonal phase leans against forms in which Hf and Zr lose their eighth bond, so such a form can lie lower. The cell's edges are relaxed and its angles held, but for the monoclinic one. Values in r²SCAN, PBEsol, LDA and HSE06 are each relaxed again in that functional, on its own lattice. Gaps are between the last filled and the first empty level on four k-points that include Γ, after a search for lower electronic states. Optical permittivities and Born charges are by perturbation theory, on k-points that our DFT code refines. The ions' harmonic response, the stiffness and the Berry phases are by finite differences on the k-point (¼, ¼, ¼), and in HSE06 on those four points.", "definitions": "Permittivities are relative and at fixed strain, stiffnesses are at fixed field, and piezoelectric constants are the proper ones. All are those of one domain, with no part from moving walls, hopping defects or a change of phase. Axes 1, 2 and 3 are x, y and z, which lie along or near each cell's a, b and c. In the polar phase a is the long axis, and c points along the polarisation as counted from the fluorite structure. The tetragonal phase has a cell like the fluorite's, and its fourfold axis is that of its largest shift, which is usually a. d33f is along c, with the plane across it clamped. A mean is a third of the trace. The effective polar frequency is that at which one vibration with all the Born charges' strength would give the ions' part of the permittivity. The shifts are means along axis 3, for a field or a strain along it, and linearity is tested only there. Coordinations are Hoppe's effective ones.", "known_errors": ["Mean errors of r²SCAN+rVV10 against measurements at room temperature, with marks that were set beforehand: monoclinic and polar fluorites' static permittivity, 17% on 4 values (mark 25%); bulk yttria-stabilised zirconia's static permittivity, 21% on 4 values (mark 20%) and 44% on 1 change with doping, which misses; doped tetragonal and cubic films' static permittivity, 41% on 6 values (mark 25%), which misses; yttria-stabilised zirconia's optical permittivity, 9% on 1 value (mark 10%).", "For HfO2 and its alloys alone, the sizes were off by these amounts: static permittivity −31 to +145% (8 values).", "For ZrO2 and its alloys alone, the sizes were off by these amounts: static permittivity −11 to +27% (6 values); optical permittivity +9% (1 value).", "Laboratories differ by up to about half on these permittivities. Stiffnesses, piezoelectric constants, strained films and uncompensated vacancies weren't checked against measurements.", "Against denser k-meshes, in one or two doped cells, the semilocal permittivities, stiffnesses and e33 moved by 0.2% at most, and the shears' e by under 2%, but the one k-point splits tetragonal HfO2's two equal principal values by up to 6%.", "In 16 polar cells VASP, along our DFT code's patterns of shifts, differed on average by 2.9% in the ions' part of ε33, 3.7% in e33 and 0.6% in C33.", "In 3 doped hafnias, the standard deviation between two or three quasi-random arrangements was 0 to 2% in the monoclinic phase's mean static permittivity, 1 to 5% in the polar one's, 18 to 39% in the tetragonal one's and 7 to 43% in e33.", "In 5 doped zirconias, the standard deviation between two or three quasi-random arrangements was 0 to 1% in the monoclinic phase's mean static permittivity, 1 to 10% in the polar one's, 2 to 7% in the tetragonal one's and 3 to 32% in e33."], "doubts": ["Some of these results are doubtful; see the notes after them."], "phases": {"polar orthorhombic (Pca2₁)": {"mean_static_permittivity": {"r²SCAN+rVV10": 26.4, "r²SCAN": 27.4, "PBEsol": 27.7, "LDA": 25.7, "HSE06": 26.4}, "static_permittivity_11_22_33": {"r²SCAN+rVV10": [22.8, 28.1, 28.3], "r²SCAN": [23.4, 29.3, 29.5], "PBEsol": [24.0, 30.1, 29.1], "LDA": [22.4, 27.9, 26.9], "HSE06": [22.5, 28.3, 28.5]}, "mean_optical_permittivity": {"r²SCAN+rVV10": 5.08, "r²SCAN": 5.05, "PBEsol": 5.54, "LDA": 5.53, "HSE06": 4.69}, "e33_C_per_m2": {"r²SCAN+rVV10": -1.88, "r²SCAN": -1.75, "PBEsol": -1.8, "LDA": -2.05, "HSE06": -1.74}, "e31_C_per_m2": {"r²SCAN+rVV10": -1.76, "r²SCAN": -2.08, "PBEsol": -1.66, "LDA": -1.33, "HSE06": -2.24}, "e32_C_per_m2": {"r²SCAN+rVV10": -1.92, "r²SCAN": -1.93, "PBEsol": -1.82, "LDA": -1.78, "HSE06": -1.86}, "e15_C_per_m2": {"r²SCAN+rVV10": -0.25, "r²SCAN": -0.32, "PBEsol": -0.25, "LDA": -0.18, "HSE06": -0.36}, "e24_C_per_m2": {"r²SCAN+rVV10": 0.64, "r²SCAN": 0.64, "PBEsol": 0.69, "LDA": 0.68, "HSE06": 0.56}, "d33_pm_per_V": {"r²SCAN+rVV10": -3.9, "r²SCAN": -3.2, "PBEsol": -3.9, "LDA": -5.0, "HSE06": -3.0}, "d31_pm_per_V": {"r²SCAN+rVV10": -2.9, "r²SCAN": -4.8, "PBEsol": -2.7, "LDA": -0.9, "HSE06": -5.8}, "d32_pm_per_V": {"r²SCAN+rVV10": -3.2, "r²SCAN": -2.9, "PBEsol": -3.1, "LDA": -3.1, "HSE06": -2.4}, "d15_pm_per_V": {"r²SCAN+rVV10": -3.1, "r²SCAN": -4.2, "PBEsol": -3.2, "LDA": -2.1, "HSE06": -4.9}, "d24_pm_per_V": {"r²SCAN+rVV10": 8.2, "r²SCAN": 8.4, "PBEsol": 9.3, "LDA": 8.5, "HSE06": 7.1}, "d33f_pm_per_V": {"r²SCAN+rVV10": -5.86, "r²SCAN": -5.37, "PBEsol": -5.75, "LDA": -6.44, "HSE06": -5.11}, "C11_C22_C33_GPa": {"r²SCAN+rVV10": [332, 341, 326], "r²SCAN": [306, 340, 331], "PBEsol": [323, 331, 318], "LDA": [357, 345, 323], "HSE06": [297, 353, 344]}, "C23_C13_C12_GPa": {"r²SCAN+rVV10": [111, 93, 133], "r²SCAN": [110, 84, 121], "PBEsol": [110, 94, 132], "LDA": [115, 108, 150], "HSE06": [112, 78, 116]}, "C44_C55_C66_GPa": {"r²SCAN+rVV10": [80, 82, 108], "r²SCAN": [77, 75, 103], "PBEsol": [74, 77, 103], "LDA": [80, 86, 112], "HSE06": [80, 73, 103]}, "Hill_bulk_and_shear_moduli_GPa": {"r²SCAN+rVV10": [185, 97], "r²SCAN": [178, 94], "PBEsol": [182, 92], "LDA": [196, 98], "HSE06": [178, 95]}, "gap_eV": {"r²SCAN+rVV10": 4.2, "r²SCAN": 4.21, "PBEsol": 3.68, "LDA": 3.69, "HSE06": 5.37}, "lattice_constants_A": {"r²SCAN+rVV10": [5.334, 5.128, 5.146], "r²SCAN": [5.352, 5.14, 5.164], "PBEsol": [5.318, 5.116, 5.132], "LDA": [5.273, 5.081, 5.089], "HSE06": [5.336, 5.126, 5.15]}, "what_explains_them_in_r²SCAN+rVV10": {"volume_per_cation_site_A3": 35.19, "density_g_per_cm3": 6.013, "by_element": {"La": {"coordination": 6.9, "bond_A": 2.416, "bader_charge_e": 2.16, "mean_born_charge_e": 4.35, "shift_against_O_pm_per_MV_per_cm": 0.93, "shift_against_O_pm_per_percent_of_strain": -1.32}, "Zr": {"coordination": 6.5, "bond_A": 2.151, "bader_charge_e": 2.68, "mean_born_charge_e": 5.35, "shift_against_O_pm_per_MV_per_cm": 0.98, "shift_against_O_pm_per_percent_of_strain": -1.32}, "O": {"coordination": 3.3, "bond_A": 2.155, "bader_charge_e": -1.34, "mean_born_charge_e": -2.69}, "Cl": {"coordination": 3.2, "bond_A": 2.543, "bader_charge_e": -0.7, "mean_born_charge_e": -1.19, "shift_against_O_pm_per_MV_per_cm": -0.48, "shift_against_O_pm_per_percent_of_strain": 1.04}}, "largest_shear_stress_that_the_held_shape_leaves_GPa": 2.0, "anions'_mean_polar_shift_A": 0.304, "vacancies'_and_guest_anions'_sites": [{"what": "Cl", "bonded_sites": ["Zr", "Zr", "Zr"], "nearest_dopant_A": 3.5}, {"what": "Cl", "bonded_sites": ["Zr", "Zr", "Zr"], "nearest_dopant_A": 3.6}], "effective_polar_frequency_per_cm": 287, "ions'_part_of_the_permittivity_33": {"linear": 23.3, "between fields of ±1 MV/cm": 23.3}, "with_the_ions_clamped": {"e33_C_per_m2": 0.59, "C33_GPa": 394}, "ions'_part_of_e33_C_per_m2": {"linear": -2.47, "between strains of ±0.5%": -2.47}}}, "tetragonal (P4₂/nmc)": {"mean_static_permittivity": {"r²SCAN+rVV10": 32.4, "r²SCAN": 34.1, "PBEsol": 34.1, "LDA": 31.7, "HSE06": 33.2}, "static_permittivity's_principal_values": {"r²SCAN+rVV10": [23.3, 31.4, 42.3], "r²SCAN": [23.5, 33.1, 45.6], "PBEsol": [25.3, 33.0, 44.0], "LDA": [24.6, 30.4, 40.1], "HSE06": [23.2, 31.8, 44.7]}, "mean_optical_permittivity": {"r²SCAN+rVV10": 5.04, "r²SCAN": 5.01, "PBEsol": 5.5, "LDA": 5.51, "HSE06": 4.66}, "Hill_bulk_and_shear_moduli_GPa": {"r²SCAN+rVV10": [184, 67]}, "gap_eV": {"r²SCAN+rVV10": 4.15, "r²SCAN": 4.19, "PBEsol": 3.65, "LDA": 3.64, "HSE06": 5.33}, "lattice_constants_A": {"r²SCAN+rVV10": [5.267, 5.158, 5.204], "r²SCAN": [5.291, 5.17, 5.217], "PBEsol": [5.247, 5.146, 5.19], "LDA": [5.191, 5.107, 5.151], "HSE06": [5.276, 5.154, 5.201]}, "share_of_Hf_and_Zr_with_eight_bonds_of_those_that_vacancies_allow": {"r²SCAN+rVV10": 0.37, "r²SCAN": 0.3, "PBEsol": 0.37, "LDA": 0.4, "HSE06": 0.3}, "what_explains_them_in_r²SCAN+rVV10": {"volume_per_cation_site_A3": 35.35, "density_g_per_cm3": 5.986, "by_element": {"La": {"coordination": 7.3, "bond_A": 2.431, "bader_charge_e": 2.17, "mean_born_charge_e": 4.33, "shift_against_O_pm_per_MV_per_cm": 0.76}, "Zr": {"coordination": 6.5, "bond_A": 2.15, "bader_charge_e": 2.68, "mean_born_charge_e": 5.35, "shift_against_O_pm_per_MV_per_cm": 1.28}, "Cl": {"coordination": 3.5, "bond_A": 2.622, "bader_charge_e": -0.71, "mean_born_charge_e": -1.26, "shift_against_O_pm_per_MV_per_cm": -0.66}, "O": {"coordination": 3.3, "bond_A": 2.158, "bader_charge_e": -1.34, "mean_born_charge_e": -2.69}}, "largest_shear_stress_that_the_held_shape_leaves_GPa": 1.5, "anions'_mean_tetragonal_shift_along_a_b_c_A": [0.28, 0.0, 0.05], "vacancies'_and_guest_anions'_sites": [{"what": "Cl", "bonded_sites": ["La", "Zr", "Zr", "Zr"], "nearest_dopant_A": 2.4}, {"what": "Cl", "bonded_sites": ["Zr", "Zr", "Zr", "Zr"], "nearest_dopant_A": 4.1}], "effective_polar_frequency_per_cm": 252, "ions'_part_of_the_permittivity_33": {"linear": 30.9, "between fields of ±1 MV/cm": 31.0}}}, "monoclinic (P2₁/c)": {"mean_static_permittivity": {"r²SCAN+rVV10": 21.1, "r²SCAN": 21.7, "PBEsol": 22.0, "LDA": 20.5, "HSE06": 20.8}, "static_permittivity's_principal_values": {"r²SCAN+rVV10": [17.9, 22.1, 23.3], "r²SCAN": [18.3, 22.9, 23.9], "PBEsol": [18.4, 23.1, 24.4], "LDA": [17.3, 21.3, 22.8], "HSE06": [17.8, 21.9, 22.8]}, "mean_optical_permittivity": {"r²SCAN+rVV10": 4.95, "r²SCAN": 4.91, "PBEsol": 5.37, "LDA": 5.38, "HSE06": 4.56}, "Hill_bulk_and_shear_moduli_GPa": {"r²SCAN+rVV10": [162, 87]}, "gap_eV": {"r²SCAN+rVV10": 4.1, "r²SCAN": 4.08, "PBEsol": 3.55, "LDA": 3.57, "HSE06": 5.16}, "lattice_constants_A": {"r²SCAN+rVV10": [5.286, 5.172, 5.32], "r²SCAN": [5.325, 5.195, 5.323], "PBEsol": [5.29, 5.168, 5.302], "LDA": [5.233, 5.126, 5.267], "HSE06": [5.322, 5.193, 5.298]}, "what_explains_them_in_r²SCAN+rVV10": {"angles_deg": [90.0, 90.0, 98.4], "volume_per_cation_site_A3": 35.97, "density_g_per_cm3": 5.882, "by_element": {"La": {"coordination": 6.4, "bond_A": 2.384, "bader_charge_e": 2.15, "mean_born_charge_e": 4.35, "shift_against_O_pm_per_MV_per_cm": 0.68}, "Zr": {"coordination": 6.6, "bond_A": 2.149, "bader_charge_e": 2.67, "mean_born_charge_e": 5.29, "shift_against_O_pm_per_MV_per_cm": 0.63}, "O": {"coordination": 3.4, "bond_A": 2.154, "bader_charge_e": -1.34, "mean_born_charge_e": -2.66}, "Cl": {"coordination": 3.7, "bond_A": 2.652, "bader_charge_e": -0.71, "mean_born_charge_e": -1.24, "shift_against_O_pm_per_MV_per_cm": 0.19}}, "largest_shear_stress_that_the_held_shape_leaves_GPa": 0.3, "vacancies'_and_guest_anions'_sites": [{"what": "Cl", "bonded_sites": ["La", "Zr", "Zr"], "nearest_dopant_A": 2.1}, {"what": "Cl", "bonded_sites": ["Zr", "Zr", "Zr"], "nearest_dopant_A": 3.6}], "effective_polar_frequency_per_cm": 325, "ions'_part_of_the_permittivity_33": {"linear": 17.2, "between fields of ±1 MV/cm": 17.2}}}}, "changes": {"from": "ZrO2, stress-free", "the polar phase's mean static permittivity": {"r²SCAN+rVV10": 1.4, "r²SCAN": 1.6, "PBEsol": 1.3, "LDA": 1.2, "HSE06": 1.6, "methods_agree_on_the_sign": "yes"}, "the polar phase's e33, in C/m²": {"r²SCAN+rVV10": -0.22, "r²SCAN": -0.27, "PBEsol": -0.24, "LDA": -0.27, "HSE06": -0.33, "methods_agree_on_the_sign": "yes"}, "the polar phase's d33 with its plane clamped, in pm/V": {"r²SCAN+rVV10": -1.43, "r²SCAN": -1.47, "PBEsol": -1.46, "LDA": -1.68, "HSE06": -1.55, "methods_agree_on_the_sign": "yes"}, "the tetragonal phase's mean static permittivity": {"r²SCAN+rVV10": -16.3, "r²SCAN": -22.7, "PBEsol": -17.4, "LDA": -8.5, "HSE06": -19.1, "methods_agree_on_the_sign": "yes"}, "the monoclinic phase's mean static permittivity": {"r²SCAN+rVV10": 1.3, "r²SCAN": 1.6, "PBEsol": 1.4, "LDA": 1.0, "HSE06": 1.6, "methods_agree_on_the_sign": "yes"}}, "r²SCAN+rVV10_structure_of_the_polar_phase": {"cell_A": [[10.668, 0.0, 0.0], [0.0, 10.255, 0.0], [0.0, 0.0, 10.292]], "fractional_positions": {"La": "0.9943 0.0048 0.9914; 0.7563 0.4989 0.7526", "Zr": "0.9864 0.9879 0.4972; 0.0250 0.7494 0.7503; 0.0127 0.7553 0.2437; 0.0089 0.4791 0.9945; 0.9864 0.4847 0.5009; 0.0155 0.2530 0.7437; 0.0176 0.2575 0.2561; 0.7784 0.9559 0.7284; 0.7669 0.9936 0.2550; 0.7189 0.7980 0.9941; 0.7316 0.7513 0.4865; 0.7663 0.4831 0.2777; 0.7406 0.2751 0.0252; 0.7277 0.2477 0.5064; 0.4801 0.0042 0.0040; 0.4833 0.9896 0.4968; 0.5118 0.7606 0.7485; 0.5118 0.7595 0.2451; 0.4833 0.4978 0.0029; 0.4829 0.4907 0.5015; 0.4935 0.2688 0.7482; 0.5135 0.2583 0.2532; 0.2660 0.9879 0.7493; 0.2644 0.9883 0.2518; 0.2394 0.7595 0.0007; 0.2322 0.7568 0.4965; 0.2630 0.4930 0.7449; 0.2688 0.4947 0.2532; 0.2394 0.2613 0.0029; 0.2332 0.2536 0.4967", "O": "0.8702 0.8452 0.8667; 0.8870 0.8347 0.6154; 0.8659 0.8536 0.3717; 0.8675 0.8499 0.1270; 0.9568 0.5818 0.8156; 0.8156 0.5790 0.5315; 0.9368 0.5853 0.3101; 0.8864 0.3357 0.8929; 0.8848 0.3453 0.6238; 0.8668 0.3451 0.3839; 0.8879 0.3669 0.1400; 0.9363 0.0737 0.7706; 0.8098 0.0702 0.5460; 0.9382 0.0857 0.3139; 0.8070 0.1046 0.0831; 0.6186 0.9221 0.8725; 0.6315 0.8856 0.6163; 0.6127 0.8885 0.3711; 0.6235 0.9122 0.1270; 0.6781 0.6970 0.8178; 0.5714 0.6503 0.5743; 0.6803 0.6586 0.3115; 0.5637 0.6736 0.0637; 0.6031 0.3821 0.8917; 0.6150 0.3824 0.6235; 0.6165 0.3896 0.3836; 0.6346 0.4008 0.1429; 0.5591 0.1528 0.5690; 0.6795 0.1599 0.3227; 0.5641 0.1695 0.0719; 0.3733 0.8590 0.8748; 0.3836 0.8579 0.6216; 0.3625 0.8552 0.3729; 0.3843 0.8618 0.1240; 0.4398 0.5881 0.8179; 0.3189 0.5926 0.5693; 0.4357 0.5923 0.3212; 0.3211 0.5959 0.0755; 0.3608 0.3644 0.8728; 0.3746 0.3573 0.6212; 0.3661 0.3568 0.3738; 0.3876 0.3595 0.1239; 0.4269 0.1003 0.8254; 0.3154 0.0916 0.5739; 0.4318 0.0895 0.3204; 0.3133 0.0924 0.0744; 0.1319 0.8796 0.8655; 0.1353 0.8903 0.6201; 0.1128 0.8894 0.3728; 0.1421 0.8831 0.1296; 0.1934 0.6534 0.8245; 0.0722 0.6501 0.5725; 0.1817 0.6573 0.3213; 0.0655 0.6594 0.0651; 0.1258 0.3867 0.8702; 0.1329 0.3870 0.6242; 0.1169 0.3929 0.3745; 0.1456 0.4057 0.1239; 0.1747 0.1466 0.8314; 0.0673 0.1579 0.5587; 0.1853 0.1569 0.3213; 0.0739 0.1877 0.0801", "Cl": "0.7993 0.5794 0.0404; 0.7036 0.1719 0.7974"}}, "notes_on_the_results": {"doubts": ["In every method the tetragonal cell has distorted with the cell's own period, and only 30 to 40% of the Hf and Zr that could have eight bonds keep them. That can halve its permittivity."]}, "run_times": ["one phase's search with PET-MAD, and its r²SCAN+rVV10 relaxations in our DFT code, 6 runs (96 atoms): 852 to 3,876 s each on 8 vCPUs (AMD EPYC, Intel Xeon).", "r²SCAN+rVV10 relaxations and responses to fields and strains, for 3 phases, in our DFT code (96 atoms): 3,636 s on 16 vCPUs (Intel Xeon).", "the phases relaxed again in r²SCAN, in our DFT code, with steps from PET-MAD (96 atoms): 145 s on 8 vCPUs (AMD EPYC).", "r²SCAN relaxations and responses to fields and strains, for 3 phases, in our DFT code (96 atoms): 2,332 s on 16 vCPUs (Intel Xeon 6975P-C).", "the phases relaxed again in PBEsol, in our DFT code, with steps from PET-MAD (96 atoms): 176 s on 8 vCPUs (Intel Xeon).", "PBEsol relaxations and responses to fields and strains, for 3 phases, in our DFT code (96 atoms): 700 s on 16 vCPUs (AMD EPYC).", "the phases relaxed again in LDA, in our DFT code, with steps from PET-MAD (96 atoms): 132 s on 8 vCPUs (AMD EPYC).", "LDA relaxations and responses to fields and strains, for 3 phases, in our DFT code (96 atoms): 1,634 s on 16 vCPUs (AMD EPYC).", "HSE06 relaxations and responses to fields and strains, for 3 phases, in our DFT code (96 atoms): 396 s on one H100."]}